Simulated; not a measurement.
{"material": "HfOs", "space_group": "Pm-3m (221)", "method": "Plane-wave PAW DFT in our DFT code, on a perfect, fully ordered crystal, which may really be disordered, or stable only at another pressure or temperature. The main method, r²SCAN, relaxed it at 0 K within its space group, and searched its primitive cell for a lower electronic or magnetic state. Its Fermi surface is in r²SCAN, PBEsol, LAK (the meta-GGA of Lebeda, Aschebrock and Kümmel), HSE06 and r²SCAN with spin–orbit coupling, all from that structure and any moments, with no further search. Spin–orbit coupling is left out unless it's named. The interpolated bands were cut into sheets at a row of energies, for a thermal mean at 295 K, and Chambers's formula was summed over the electrons' semiclassical orbits on them, without magnetic breakdown. Except in any section on phonons, the scattering isn't calculated. Every state is assumed to have either the same mean free path λ or the same relaxation time, whose size then cancels from the weak-field Hall coefficient.", "definitions": "The Hall tensor R is that of E = (R B) × J, and is negative for electrons. Its mean is a third of its trace. The Hall density is 1/|eR|, from that mean, and counts the carriers only for a single round pocket. ρλ is the resistivity times an equal path, and its mean is that of the mean conductivity. The Hall mobility is the size of the mean R over the mean resistivity, so in an anisotropic metal it mixes directions. It's left out where the anisotropy is extreme, or puts it above the mobility for every choice of axes. The ballistic conductance is per area of the named plane. x lies along a, y in the plane of a and b, and z at right angles to both.", "tests": "Our tests, as shares of a Hall tensor's largest component (or of 0.5e-10 m³/C, if that is more), for assumed scattering: in the main method, finer meshes and sheets moved about 4,000 metals' tensors at 0 K by a median 0.3%, about one in 100 by over 10%, and the worst by 56%. Our own sum over the triangles stands in for the orbits where the usual sheets failed, where ρλ differs over tenfold between directions, or where the tensors at 0 and 295 K lie very far apart. In PBEsol, VASP with BoltzTraP2 repeated 131 cells of up to 8 atoms within a median 2.5% for equal paths and 5% for equal times, though a tenth were over about 20% off, and the worst 73%. The finer settings moved the mean transverse magnetoresistance at 100 T nm by a median 0.3% of itself and up to 20%, where it's over 0.001%. HSE06's k-mesh is twice as coarse as the others', and neither it nor the phonons' meshes were tested.", "lab_check": "Our Hall coefficients missed their lab check, which was fixed beforehand for equal paths. In 15 nonmagnetic compounds at room temperature, two of them silicides and none an aluminide, the main method's differed from the measured ones by a median 59%, with one sign wrong, and 5 of 14 elements' signs were wrong too. For equal times the compounds' differed by 57%, with no sign wrong. With the phonons' own scattering they differed by 39%, with no sign wrong, in the 14 that gave a value. Most of the measurements are of films or were read off figures, and three doubtful ones were left out. Other studies of three of our worst misses, which we looked for only afterwards, differ from those used by up to tenfold and lie nearer to ours, so these figures may overstate our errors up to twofold.", "series": ["Crystals in Pm-3m with 1 Os and 1 X in the primitive cell: Hall coefficients", "Crystals in Pm-3m with 1 Hf and 1 X in the primitive cell: Hall coefficients"], "with_the_phonons'_scattering": {"method": "The linearised Boltzmann equation was solved at 295 K, at each functional's own 0 K lattice and without spin–orbit coupling, with harmonic phonons and their couplings from density-functional perturbation theory. It leaves out thermal expansion, anharmonicity, defects and all other scattering. The mean free path is ρλ over the resistivity, averaged over three axes.", "by_method": {"r²SCAN": {"Hall_coefficient_1e-10_m3_C": 18.6, "resistivity_uohm_cm": 4.03, "mean_free_path_nm": 68.9, "Hall_mobility_cm2_V_s": 460.0, "cell_lengths_A": [3.244, 3.244, 3.244]}, "PBEsol": {"Hall_coefficient_1e-10_m3_C": 13.8, "resistivity_uohm_cm": 3.66, "mean_free_path_nm": 60.5, "Hall_mobility_cm2_V_s": 380.0, "cell_lengths_A": [3.224, 3.224, 3.224]}, "RPBE": {"Hall_coefficient_1e-10_m3_C": 18.4, "resistivity_uohm_cm": 4.27, "mean_free_path_nm": 63.8, "Hall_mobility_cm2_V_s": 430.0, "cell_lengths_A": [3.279, 3.279, 3.279]}}, "the_resistivity's_lab_check": "This method missed its lab check. At room temperature the main method differed from the measured phonon-limited resistivities of 10 compounds by a factor of 1.6 on average (7 too low). Studies of one compound can differ by 70%. It differed from 16 less certain values, most of which include defects' resistance, by a factor of 1.9 on average (15 too low)."}, "Hall_coefficient_at_295_K_for_assumed_scattering_1e-10_m3_C": {"r²SCAN": {"equal_mean_free_paths": 5.66, "equal_relaxation_times": 7.03}, "PBEsol": {"equal_mean_free_paths": 4.56, "equal_relaxation_times": 5.95}, "LAK": {"equal_mean_free_paths": 8.18, "equal_relaxation_times": 8.53}, "HSE06": {"equal_mean_free_paths": 8.02, "equal_relaxation_times": 9.88}, "r²SCAN with spin–orbit coupling": {"equal_mean_free_paths": 6.25, "equal_relaxation_times": 7.97}}, "its_mean_for_equal_paths": {"sign": "All 5 methods with a value have it positive, though they share that assumption.", "range_across_methods_1e-10_m3_C": 3.62, "as_percent_of_their_mean_size": 55.0}, "from_that_mean": {"r²SCAN": {"sign": "as of holes", "Hall_density_1e22_per_cm3": 1.1, "Hall_density_per_atom": 0.188, "Hall_mobility_for_each_nm_of_path_cm2_V_s": 2.03}, "PBEsol": {"sign": "as of holes", "Hall_density_1e22_per_cm3": 1.37, "Hall_density_per_atom": 0.234, "Hall_mobility_for_each_nm_of_path_cm2_V_s": 1.94}, "LAK": {"sign": "as of holes", "Hall_density_1e22_per_cm3": 0.763, "Hall_density_per_atom": 0.13, "Hall_mobility_for_each_nm_of_path_cm2_V_s": 2.27}, "HSE06": {"sign": "as of holes", "Hall_density_1e22_per_cm3": 0.779, "Hall_density_per_atom": 0.133, "Hall_mobility_for_each_nm_of_path_cm2_V_s": 2.21}, "r²SCAN with spin–orbit coupling": {"sign": "as of holes", "Hall_density_1e22_per_cm3": 0.998, "Hall_density_per_atom": 0.17, "Hall_mobility_for_each_nm_of_path_cm2_V_s": 2.01}}, "by_band_in_r²SCAN_for_equal_paths": {"about": "The bands near the Fermi level, upwards in energy, but for those with next to no part. Two that a screw axis sticks together on a face of the zone count as one.", "bands": [{"percent_of_the_conductivity": 18.4, "part_of_the_mean_Hall_coefficient_1e-10_m3_C": 5.38}, {"percent_of_the_conductivity": 40.8, "part_of_the_mean_Hall_coefficient_1e-10_m3_C": 7.37}, {"percent_of_the_conductivity": 40.8, "part_of_the_mean_Hall_coefficient_1e-10_m3_C": -7.09}]}, "magnetoresistance": {"about": "The rise of the resistivity in a field, in % and to no finer than 0.001, for equal paths. It depends only on the field times the path. A mean is over fields and currents along x, y and z. These values have no lab check.", "transverse_mean": {"r²SCAN": {"100 T nm": 1.4, "1000 T nm": 60.0}, "PBEsol": {"100 T nm": 1.3, "1000 T nm": 55.0}, "LAK": {"100 T nm": 1.7, "1000 T nm": 73.0}, "HSE06": {"100 T nm": 1.5, "1000 T nm": 71.0}, "r²SCAN with spin–orbit coupling": {"100 T nm": 1.3, "1000 T nm": 63.0}}, "longitudinal_mean": {"r²SCAN": {"100 T nm": 0.17, "1000 T nm": 2.2}, "PBEsol": {"100 T nm": 0.15, "1000 T nm": 2.1}, "LAK": {"100 T nm": 0.23, "1000 T nm": 2.5}, "HSE06": {"100 T nm": 0.18, "1000 T nm": 2.0}, "r²SCAN with spin–orbit coupling": {"100 T nm": 0.077, "1000 T nm": 1.3}}}, "Fermi_surface": {"r²SCAN": {"rho_lambda_1e-16_ohm_m2": 27.8, "mean_speed_1e5_m_s": 9.09, "ballistic_conductance_1e15_S_m2": {"(001)": 0.264, "(110)": 0.271, "(111)": 0.274}}, "PBEsol": {"rho_lambda_1e-16_ohm_m2": 23.5, "mean_speed_1e5_m_s": 9.1, "ballistic_conductance_1e15_S_m2": {"(001)": 0.311, "(110)": 0.32, "(111)": 0.324}}, "LAK": {"rho_lambda_1e-16_ohm_m2": 36.1, "mean_speed_1e5_m_s": 8.42, "ballistic_conductance_1e15_S_m2": {"(001)": 0.203, "(110)": 0.209, "(111)": 0.211}}, "HSE06": {"rho_lambda_1e-16_ohm_m2": 36.2, "mean_speed_1e5_m_s": 9.01, "ballistic_conductance_1e15_S_m2": {"(001)": 0.204, "(110)": 0.208, "(111)": 0.209}}, "r²SCAN with spin–orbit coupling": {"rho_lambda_1e-16_ohm_m2": 31.0, "mean_speed_1e5_m_s": 8.53, "ballistic_conductance_1e15_S_m2": {"(001)": 0.24, "(110)": 0.242, "(111)": 0.243}}}, "at_0_K": {"Hall_coefficient_1e-10_m3_C": {"r²SCAN": {"equal_mean_free_paths": 5.67, "equal_relaxation_times": 7.06}}, "largest_change_of_a_component_with_finer_meshes_and_sheets_in_r²SCAN": {"equal_mean_free_paths": {"1e-10_m3_C": 0.001, "percent_of_the_largest_component": 0.0}, "equal_relaxation_times": {"1e-10_m3_C": 0.006, "percent_of_the_largest_component": 0.1}}}, "copper_calculated_likewise": {"Hall_coefficient_at_295_K_1e-10_m3_C": {"with_the_phonons'_scattering": {"r²SCAN": -0.399, "PBEsol": -0.389, "RPBE": -0.477}, "equal_mean_free_paths": {"r²SCAN": -0.357, "PBEsol": -0.358, "LAK": -0.35, "HSE06": -0.375}, "equal_relaxation_times": {"r²SCAN": -0.452, "PBEsol": -0.453, "LAK": -0.444, "HSE06": -0.472}}, "transverse_magnetoresistance_at_100_T_nm_percent": {"r²SCAN": 0.027, "PBEsol": 0.027, "LAK": 0.027, "HSE06": 0.028}}, "structure_in_r²SCAN": {"conventional_cell": {"lengths_A": [3.2444, 3.2444, 3.2444], "angles_deg": [90.0, 90.0, 90.0]}, "primitive_vectors_A": [[3.2444, 0.0, 0.0], [0.0, 3.2444, 0.0], [0.0, 0.0, 3.2444]], "fractional_sites": [["Hf", 0.0, 0.0, 0.0], ["Os", 0.5, 0.5, 0.5]]}, "run_times": ["r²SCAN relaxation of the crystal, with a search for lower electronic states, in our DFT code (2 atoms): 23 s on 32 vCPUs (AMD EPYC).", "r²SCAN Fermi sheets at 295 K, with their orbits in a magnetic field, in our DFT code (2 atoms): 34 s on 16 vCPUs (AMD EPYC).", "r²SCAN Fermi sheets at 0 K, with their orbits in a magnetic field, in our DFT code, 2 runs (2 atoms): 6 to 12 s each on 16 vCPUs (AMD EPYC, Intel Xeon).", "PBEsol Fermi sheets at 295 K, with their orbits in a magnetic field, in our DFT code (2 atoms): 24 s on 16 vCPUs (AMD EPYC).", "LAK Fermi sheets at 295 K, with their orbits in a magnetic field, in our DFT code (2 atoms): 35 s on 16 vCPUs (Intel Xeon).", "HSE06 Fermi sheets at 295 K, with their orbits in a magnetic field, in our DFT code (2 atoms): 21 s on 16 vCPUs (AMD EPYC).", "r²SCAN with spin–orbit coupling Fermi sheets at 295 K, with their orbits in a magnetic field, in our DFT code (2 atoms): 36 s on 16 vCPUs (Intel Xeon).", "r²SCAN phonons and their Hall coefficient, in our DFT code (2 atoms): 329 s on 32 vCPUs (Intel Xeon).", "PBEsol relaxation of the crystal, with a search for lower electronic states, in our DFT code (2 atoms): 16 s on 32 vCPUs (Intel Xeon).", "PBEsol phonons and their Hall coefficient, in our DFT code (2 atoms): 273 s on 32 vCPUs (AMD EPYC).", "RPBE relaxation of the crystal, with a search for lower electronic states, in our DFT code (2 atoms): 14 s on 32 vCPUs (Intel Xeon).", "RPBE phonons and their Hall coefficient, in our DFT code (2 atoms): 112 s on 32 vCPUs (AMD EPYC)."]}